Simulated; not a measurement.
{"property": "binding energies and charge levels of a defect pair", "host": "monoclinic HfO₂", "formula": "HfO2", "space_group": "P2_1/c", "defect": "Ba on a site of Hf next to Zr on a site of Hf", "symbol": "Ba_Hf–Zr_Hf", "method": "The defects' values and the gaps are calculated by DFT, and not measured. The main ones are the hybrid HSE06's, with PBE0's and r²SCAN's beside them where those were obtained. The program is the DFT code, a plane-wave PAW code, at 420 eV, with one mean-value k-point in each supercell. In every functional the cell is held at r²SCAN's lattice, and the host's sites and the distances between them are r²SCAN's. At each charge r²SCAN relaxed many starts in the small cell (sites, bonds made or broken, spins and random moves), and the best of those in the main cell. HSE06 then relaxed the best few at the charges that might be stable, with further starts where a carrier might settle on one atom. PBE0, whose gap is wider, relaxed HSE06's lowest states again. Charged cells have Kumagai and Oba's correction (Phys. Rev. B 89, 195205), by our own code, with the static permittivity. Band edges are the perfect crystal's in the same functional, a hybrid's from a coarse mesh plus r²SCAN's change to a fine one, and they aren't shifted to the measured gap. As a check of the size, r²SCAN's lowest structures were relaxed again in the large cell. There is no spin–orbit coupling, dispersion term or vibrational energy. Each run's spin is collinear and fixed. Open shells with no net spin were tried only on dangling bonds in a covalent crystal, or where some moments had turned over by themselves. Holes on separate anions were mostly tried only with parallel spins, so their net spin is undecided.", "known_error": "Against 60 measured levels of pairs, most of them in Si and none a deep one in an oxide, this method's HSE06 missed by 0.09 eV on average and by at most 0.42, so close levels or spins may be in the wrong order, and 14 of the 60 came out metastable or at or beyond a band's edge. Against 18 measured binding energies HSE06 missed by 0.21 eV on average and by at most 0.74, nearly always binding too strongly. Other functionals' values weren't checked against measurements. Levels in wide-gap oxides and nitrides are probably less sure, since they move with the share of exact exchange. The large cell moved about 95% of r²SCAN's levels and bindings by 0.09 eV or less, though it tends to move a layered host's further. Searching 61 defects again, with three times the random moves, found a lower state in HSE06 for 5 of them, by 0.2 to 0.5 eV, and at 7 of 183 stable charges.", "definitions": "The two parts are nearest neighbours of their kinds of site, and an interstitial lies beside its partner or on an atom beside it. A binding energy is the separate parts' energy less the pair's, so it's positive where they attract. At a fixed charge the parts share it in the cheapest way that their counted states allow, which may leave a hole (h⁺) or an electron (e⁻) to the crystal. At a given Fermi level each has its own stable charge, and electrons come and go at that level. A neutral defect is the lowest of its neutral state and its charged ones with their carriers given to the crystal, at the band's edge or self-trapped. Each charge has the lowest sites, shape and spin that were found for it, so a level may join states on unlike sites. Levels are thermodynamic. Stable charges, structures and unlabelled values are HSE06's. A level at or just beyond an edge is of a localised state, and may lie inside the real gap, above all where HSE06's is too narrow. Another functional's values are for the same charges, from its own valence band, and may lie outside its own gap. They're left out where no such state was obtained in it, or its lowest isn't counted. A state isn't counted if a carrier has over 30% of its weight spread on the far half of the atoms, so shallow, hydrogen-like levels are missing, and such a donor or acceptor shows as charged across the gap. Nor is one in which the host breaks down at an extreme charge, by joining its anions with more holes than the parts bring or by further atoms leaving their sites, though most that have a milder charge's shape do count, as do most pairs with v_O at +2. Such states weren't searched in full. A state's energy is its cell's less the perfect cell's, with its electrons exchanged at the valence band's top and no reservoir for its atoms. Its nearest atoms are in Å from its middle. An atom's moment is the spin in its share of the cell, which can be a neighbour's dangling bond's. A small v is a vacancy.", "notes_with_values_in_HSE06_unless_they_name_another_method": ["Some of these results are doubtful; see the notes after them."], "band_gap_eV": {"HSE06": 5.69, "PBE0": 6.45, "r2SCAN": 4.59}, "binding_energies": {"at_fixed_charge": [{"reaction": "Ba_Hf(+1) + Zr_Hf(0) → Ba_Hf–Zr_Hf(+1)", "binding_eV": {"HSE06": -0.02, "r2SCAN": -0.03}}, {"reaction": "Ba_Hf(0) + Zr_Hf(0) → Ba_Hf–Zr_Hf(0)", "binding_eV": {"HSE06": 0.04, "PBE0": 0.04, "r2SCAN": 0.03, "r2SCAN_in_the_large_cell": 0.04}}, {"reaction": "Ba_Hf(-2) + Zr_Hf(0) → Ba_Hf–Zr_Hf(-2)", "binding_eV": {"HSE06": 0.04, "PBE0": 0.04, "r2SCAN": 0.04, "r2SCAN_in_the_large_cell": 0.04}}], "by_fermi_level_in_HSE06": [{"fermi_level": "the host's own trapped hole's", "reaction": "Ba_Hf(+1) + Zr_Hf(0) → Ba_Hf–Zr_Hf(+1)", "binding_eV": {"HSE06": -0.02}}, {"fermi_level": "mid-gap", "reaction": "Ba_Hf(-2) + Zr_Hf(0) → Ba_Hf–Zr_Hf(-2)", "binding_eV": {"HSE06": 0.04}}, {"fermi_level": "the conduction band's bottom", "reaction": "Ba_Hf(-2) + Zr_Hf(-1) → Ba_Hf–Zr_Hf(-2) + e⁻", "binding_eV": {"HSE06": -0.06}}], "between_neutral_defects_in_HSE06": {"binding_eV": {"HSE06": 0.04}, "with_their_carriers_in_the_crystal": []}, "further_apart_in_r2SCAN": {"charge": -2, "about": "Some pairings beyond nearest neighbours, on the nearest pair's kinds of site, each relaxed once at its spin, with no search. A negative energy means that it's bound more strongly.", "pairings": [{"sites_apart_Å": 4.54, "energy_above_the_nearest_pair_eV": {"r2SCAN": 0.04}}]}}, "stable_charges_in_HSE06": [1, 0, -2], "charge_transition_levels": [{"transition": "(+1/0)", "above_valence_band_eV": {"HSE06": 0.65, "r2SCAN": 0.07}, "below_conduction_band_in_HSE06_eV": 5.03}, {"transition": "(0/-2)", "above_valence_band_eV": {"HSE06": 1.57, "PBE0": 1.95, "r2SCAN": 0.79, "r2SCAN_in_the_large_cell": 0.81}, "below_conduction_band_in_HSE06_eV": 4.12}], "levels_of_metastable_charges_between": [{"transition": "(0/-1)", "above_valence_band_eV": {"HSE06": 1.61, "PBE0": 2.0, "r2SCAN": 0.7, "r2SCAN_in_the_large_cell": 0.71}, "below_conduction_band_in_HSE06_eV": 4.07}, {"transition": "(-1/-2)", "above_valence_band_eV": {"HSE06": 1.52, "PBE0": 1.9, "r2SCAN": 0.88, "r2SCAN_in_the_large_cell": 0.9}, "below_conduction_band_in_HSE06_eV": 4.17}], "parts_alone": {"Ba_Hf": {"stable_charges_in_HSE06": [1, 0, -2], "charge_transition_levels": [{"transition": "(+1/0)", "above_valence_band_eV": {"HSE06": 0.71, "r2SCAN": 0.14}, "below_conduction_band_in_HSE06_eV": 4.97}, {"transition": "(0/-2)", "above_valence_band_eV": {"HSE06": 1.57, "PBE0": 1.95, "r2SCAN": 0.79, "r2SCAN_in_the_large_cell": 0.81}, "below_conduction_band_in_HSE06_eV": 4.12}], "levels_of_metastable_charges_between": [{"transition": "(0/-1)", "above_valence_band_eV": {"HSE06": 1.62, "PBE0": 2.01, "r2SCAN": 0.71, "r2SCAN_in_the_large_cell": 0.7}, "below_conduction_band_in_HSE06_eV": 4.06}, {"transition": "(-1/-2)", "above_valence_band_eV": {"HSE06": 1.51, "PBE0": 1.89, "r2SCAN": 0.88, "r2SCAN_in_the_large_cell": 0.92}, "below_conduction_band_in_HSE06_eV": 4.18}]}, "Zr_Hf": {"stable_charges_in_HSE06": [0, -1], "charge_transition_levels": [{"transition": "(0/-1)", "above_valence_band_eV": {"HSE06": 5.58, "PBE0": 5.99, "r2SCAN": 4.71}, "below_conduction_band_in_HSE06_eV": 0.11}]}}, "states": [{"method": "HSE06", "charge": 1, "stable_for_fermi_levels_eV": [0.0, 0.65], "net_spin_μB": 1, "structure": "One O lies between the sites, with 1 O at 1.45 Å, 3 Hf at 2.08 to 2.82 Å and 1 Ba at 2.71 Å. One Ba lies 0.54 Å from a 7-fold site of Hf, with 8 O at 2.38 to 3.05 Å. One Zr lies on a 7-fold site of Hf, with 7 O at 2.06 to 2.21 Å. A 3-fold site of O is empty, 1.17 Å from the O, 1.57 Å from the Ba and 4.02 Å from the Zr. Its largest moments, in μB, are 0.69 on O and 0.23 on O.", "energy_eV": {"HSE06": 21311.629}, "of_which_Kumagai_Oba_correction_eV": 0.019, "nearest_atoms": ["O 0.79 -1.35 0.57", "Ba -1.55 -0.25 -0.24", "Zr 1.04 2.67 -0.51", "O 2.08 -1.39 1.21", "O -0.27 4.11 0.14", "Hf 0.93 -2.91 -0.81", "O -0.94 2.03 -0.60", "O 2.54 3.76 -1.52", "Hf 0.45 -0.31 2.39", "O 1.51 1.15 0.93", "O 2.06 3.68 1.11", "O 0.23 3.24 -2.44", "O 1.96 1.04 -1.70", "O -2.83 -1.65 -1.69", "O -1.20 0.65 2.09", "O -3.17 -1.68 1.13", "O -3.13 1.13 -1.84", "O 0.03 -1.83 -2.32", "O 2.45 -1.52 -1.53", "O -0.71 -1.94 2.80", "O -0.92 -3.59 -0.78", "O -3.62 1.18 0.98", "O 1.61 -4.00 0.86", "Hf 3.14 0.05 -0.13"], "next_state_found": {"method": "HSE06", "higher_by_eV": {"HSE06": 0.39}, "net_spin_μB": 1, "structure": "One Zr lies on a 7-fold site of Hf, with 7 O at 1.94 to 2.28 Å. One Ba lies 0.41 Å from a 7-fold site of Hf, with 9 O at 2.38 to 3.35 Å. Those two atoms are 4.01 Å apart. Of the host's other atoms, these have drawn together: O–O from 2.53 to 1.46 Å. Its largest moments, in μB, are 0.48 on O and 0.47 on O."}}, {"method": "HSE06", "charge": 0, "stable_for_fermi_levels_eV": [0.65, 1.57], "net_spin_μB": 0, "structure": "One O lies between the sites, with 1 O at 1.45 Å, 3 Hf at 2.08 to 2.81 Å and 1 Ba at 2.70 Å. One Ba lies 0.57 Å from a 7-fold site of Hf, with 8 O at 2.35 to 3.05 Å. One Zr lies on a 7-fold site of Hf, with 7 O at 1.94 to 2.28 Å. A 3-fold site of O is empty, 1.20 Å from the O, 1.53 Å from the Ba and 3.97 Å from the Zr.", "energy_eV": {"HSE06": 21312.283}, "of_which_Kumagai_Oba_correction_eV": 0, "nearest_atoms": ["O 0.84 -1.35 0.57", "Ba -1.52 -0.29 -0.21", "Zr 0.93 2.68 -0.54", "O 2.13 -1.37 1.21", "O -0.80 1.86 -0.81", "O -0.19 4.25 0.16", "Hf 0.97 -2.89 -0.81", "Hf 0.49 -0.28 2.38", "O 0.26 3.29 -2.51", "O 2.54 3.78 -1.53", "O 1.54 1.17 0.94", "O 2.09 3.70 1.13", "O 2.01 1.05 -1.72", "O -2.81 -1.63 -1.71", "O -1.17 0.68 2.11", "O -3.18 -1.68 1.14", "O 0.06 -1.81 -2.33", "O 2.48 -1.50 -1.53", "O -3.14 1.13 -1.84", "O -0.68 -1.92 2.79", "O -0.89 -3.56 -0.78", "O 1.64 -3.98 0.85", "Hf 3.15 0.09 -0.14", "O -3.59 1.20 0.99"], "next_state_found": {"method": "HSE06", "higher_by_eV": {"HSE06": 0.06}, "net_spin_μB": 0, "structure": "One O lies between the sites, with 1 O at 1.44 Å, 3 Hf at 2.07 to 2.81 Å and 1 Ba at 2.70 Å. One Ba lies 0.57 Å from a 7-fold site of Hf, with 8 O at 2.34 to 3.03 Å. One Zr lies on a 7-fold site of Hf, with 7 O at 2.08 to 2.20 Å. A 3-fold site of O is empty, 1.20 Å from the O, 1.53 Å from the Ba and 3.80 Å from the Zr."}}, {"method": "HSE06", "charge": -1, "stable_for_fermi_levels_eV": null, "net_spin_μB": 1, "structure": "One Ba lies 0.38 Å from a 7-fold site of Hf, with 8 O at 2.36 to 3.28 Å. One Zr lies on a 7-fold site of Hf, with 7 O at 1.93 to 2.28 Å. Those two atoms are 3.92 Å apart. Its largest moments, in μB, are 0.50 on O and 0.45 on O.", "energy_eV": {"HSE06": 21313.897}, "of_which_Kumagai_Oba_correction_eV": 0.17}, {"method": "HSE06", "charge": -2, "stable_for_fermi_levels_eV": [1.57, 5.69], "net_spin_μB": 0, "structure": "One Ba lies on a 7-fold site of Hf, with 7 O at 2.33 to 2.58 Å. One Zr lies on a 7-fold site of Hf, with 7 O at 1.93 to 2.28 Å. Those two atoms are 3.98 Å apart.", "energy_eV": {"HSE06": 21315.416}, "of_which_Kumagai_Oba_correction_eV": 0.533, "nearest_atoms": ["Ba -1.41 -1.39 0.18", "Zr 1.41 1.39 -0.18", "O -0.33 0.62 -0.47", "O 0.29 2.99 0.52", "O 3.01 2.50 -1.16", "O 0.74 2.02 -2.17", "O 2.09 -0.08 1.29", "O 2.48 -0.21 -1.35", "O 2.56 2.43 1.49", "O 0.69 -2.31 0.63", "O -2.37 -2.93 -1.39", "O -2.80 -2.98 1.56", "O -0.67 -0.57 2.46", "O -2.75 -0.07 -1.54", "O -3.22 -0.01 1.40"], "next_state_found": {"method": "HSE06", "higher_by_eV": {"HSE06": 0.04}, "net_spin_μB": 0, "structure": "One Ba lies on a 7-fold site of Hf, with 7 O at 2.33 to 2.58 Å. One Zr lies on a 7-fold site of Hf, with 7 O at 1.98 to 2.27 Å. Those two atoms are 3.58 Å apart."}}, {"method": "HSE06", "charge": -3, "stable_for_fermi_levels_eV": null, "net_spin_μB": 1, "structure": "One Ba lies on a 7-fold site of Hf, with 7 O at 2.34 to 2.58 Å. One Zr lies on a 7-fold site of Hf, with 7 O at 2.09 to 2.32 Å. Those two atoms are 4.05 Å apart. Its largest moments, in μB, are 0.40 on Zr.", "energy_eV": {"HSE06": 21321.273}, "of_which_Kumagai_Oba_correction_eV": 1.006}, {"method": "HSE06", "charge": -4, "stable_for_fermi_levels_eV": null, "net_spin_μB": 0, "structure": "One Ba lies on a 7-fold site of Hf, with 7 O at 2.34 to 2.57 Å. One Zr lies on a 7-fold site of Hf, with 7 O at 2.10 to 2.36 Å. Those two atoms are 4.12 Å apart.", "energy_eV": {"HSE06": 21327.297}, "of_which_Kumagai_Oba_correction_eV": 1.627}, {"method": "HSE06", "charge": -5, "stable_for_fermi_levels_eV": null, "net_spin_μB": 1, "structure": "One Ba lies on a 7-fold site of Hf, with 7 O at 2.33 to 2.62 Å. One Zr lies on a 7-fold site of Hf, with 7 O at 2.11 to 2.41 Å. Those two atoms are 3.43 Å apart. Of the host's other atoms, these have drawn together: O–Hf from 3.57 to 2.87 Å. Its largest moments, in μB, are 0.36 on Zr.", "energy_eV": {"HSE06": 21333.802}, "of_which_Kumagai_Oba_correction_eV": 2.524}, {"method": "HSE06", "charge": -6, "stable_for_fermi_levels_eV": null, "net_spin_μB": 0, "structure": "One Ba lies on a 7-fold site of Hf, with 7 O at 2.33 to 2.64 Å. One Zr lies 0.32 Å from a 7-fold site of Hf, with 7 O at 2.16 to 2.50 Å. Those two atoms are 3.49 Å apart.", "energy_eV": {"HSE06": 21340.186}, "of_which_Kumagai_Oba_correction_eV": 3.489}], "search": {"charges_tried": [-6, -5, -4, -3, -2, -1, 0, 1, 2], "r2SCAN_relaxations_in_the_small_cell": 440, "r2SCAN_relaxations_in_the_main_cell": 61, "HSE06_relaxations": 55}, "host_crystal": {"lattice": "relaxed in r²SCAN", "primitive_cell_Å": ["5.1140 0.0000 -0.0063", "0.0000 5.1815 0.0000", "-0.8642 0.0000 5.2243"], "atoms_Å": ["Hf 0.8923 0.2168 1.5230", "Hf 3.3574 4.9648 3.6950", "Hf 3.7896 2.8075 1.0828", "Hf 0.4602 2.3740 4.1351", "O -0.1845 3.8465 2.7241", "O 4.4343 1.3350 2.4938", "O 4.0022 1.2557 5.1060", "O 0.2476 3.9258 0.1120", "O 1.6318 0.8613 3.4243", "O 2.6180 4.3202 1.7937", "O 2.1859 3.4521 4.4058", "O 2.0639 1.7294 0.8121"], "static_permittivity_in_r2SCAN_xx_yy_zz": [19.8, 18.3, 15.0], "supercells": {"small": {"atoms": 96, "nearest_image_Å": 10.6}, "main": {"atoms": 144, "nearest_image_Å": 12.4, "matrix": [[-1, 2, -1], [1, 2, 1], [2, -1, -1]], "k_point": [0.23, -0.23, -0.208]}, "large": {"atoms": 288, "nearest_image_Å": 15.9}}}, "notes_on_the_results": {"notes_with_values_in_HSE06_unless_they_name_another_method": ["Ba_Hf–Zr_Hf(+1) has more of the host's atoms off their sites than at -2, so its further carriers may be held by the rearranged host as much as by the defect.", "Ba_Hf–Zr_Hf(+1) wasn't searched in full, and its shape wasn't carried to further charges.", "Ba_Hf–Zr_Hf(0) has more of the host's atoms off their sites than at -2, so its further carriers may be held by the rearranged host as much as by the defect.", "Ba_Hf–Zr_Hf(+2) has a state in which atoms of the host have joined or left their sites to take the further holes, which isn't counted. It would lie under the less positive charges for a Fermi level below 0.79 eV.", "Ba_Hf(+1) has more of the host's atoms off their sites than at -2, so its further carriers may be held by the rearranged host as much as by the defect.", "Ba_Hf(+1) wasn't searched in full, and its shape wasn't carried to further charges or to pairs, so a pair's binding against it may be too weak.", "Ba_Hf(0) has more of the host's atoms off their sites than at -2, so its further carriers may be held by the rearranged host as much as by the defect.", "Ba_Hf(+2) has a state in which atoms of the host have joined or left their sites to take the further holes, which isn't counted. It would lie under the less positive charges for a Fermi level below 0.75 eV.", "In HSE06 the host traps a hole by itself, 0.10 eV from the band's edge, so a further one that a defect holds no more than 0.05 eV deeper isn't counted."]}, "run_times": ["search of many r²SCAN relaxations, four at a time, in the small cell, 12 runs (96 atoms): 1,252 to 3,628 s each on 16 vCPUs (AMD EPYC).", "r²SCAN relaxation, in the main cell, 63 runs: 78 to 880 s each on 8 vCPUs (AMD EPYC, Intel Xeon).", "HSE06 band edges, in the primitive cell (12 atoms): 17 s on 32 vCPUs (AMD EPYC).", "r²SCAN band edges, in the primitive cell, 2 runs (12 atoms): 8 to 42 s each on 32 vCPUs (AMD EPYC).", "HSE06 relaxation, in the main cell, 56 runs: 7 to 59 s each on one H100.", "r²SCAN relaxation, in the large cell: 94 s on 32 vCPUs (AMD EPYC).", "r²SCAN relaxation, in the large cell, 5 runs: 8 to 17 s each on one H100.", "PBE0 relaxation, in the main cell, 6 runs: 6 to 12 s each on one H100.", "PBE0 band edges, in the primitive cell (12 atoms): 15 s on 32 vCPUs (AMD EPYC)."]}